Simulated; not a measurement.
{"material": "amorphous SiO₂/largely crystalline HfO₂ with an oxide layer of 75% Zr and 25% Ca", "family": "dipole layers between amorphous silica and largely crystalline hafnia", "design": {"dopant": "Zr", "codopant": "Ca", "share": 25}, "added_cations_1e14_per_cm2": {"Ca": 1.81, "Zr": 5.44}, "method": "Learned potentials made this structure. NEP89 quenched the two films, and PET-MAD relaxed them, and then, with every mass set to 25 u, melted the middle of the stack at 5000 K, held it at 3200 K for 4.5 ps, cooled it to 1400 K in 9 ps and then to 100 K, and relaxed it. r²SCAN at 500 eV (PAW, Γ point, dipole correction) then relaxed it for up to 12 steps, towards 0.12 eV/Å. Atoms tagged 0 stayed where the potentials put them, and those tagged 2 moved as one body. The undoped stacks' and crystalline oxides' values were calculated beforehand in the DFT code, with the same PAW files. A threshold shift is the vacuum step of a blank, which is the same stack with a layer of HfO₂, less this stack's.", "check_against_measurements": "This method missed its check: for six elements, differences between mean shifts were 0.32 V off, where 0.25 was allowed and predicting no change gives 0.44. That supports a large change's direction, and not its size. The other quantities are unchecked. No measured shift was compared for Ca. No measured shift was compared for Zr.", "limits": "There is no silicon channel, gate metal or fixed charge, and the layer was put at the interface by hand. The potentials have no explicit long-range electrostatics. PET-MAD's energies favour large dipoles more than r²SCAN's do, so it probably exaggerates differences between layers. The slab's free faces can set its gap. The melt's height is fixed by an assumed volume for each oxide, which the added thickness mostly repeats.", "note": "This is one small glass. Its step scatters from glass to glass by 0.6 to 1.2 V, depending on the layer, so only the mean of many is a prediction. A state's shares are as the DFT code divides it among the atoms, and another division would give other shares.", "zero_of_the_shifts": "The blank only adds HfO₂ to HfO₂, which should shift nothing, yet its vacuum step lies 0.26 ± 0.05 V from that of the stack with no layer, for an unknown cause. So the zero of these shifts is unsure by about that much, and those from the blank were mostly more negative than the measured ones.", "threshold_shift_of_all_cells_V": {"mean": -0.308, "standard_error": 0.065, "cells": 126, "mean_from_the_stack_with_no_layer": -0.053}, "r2SCAN": {"vacuum_step_hafnia_less_silica_eV": -0.464, "slab_gap_eV": 4.075, "highest_filled_state_shares": {"O": 0.95, "Si": 0.0, "Hf": 0.04, "Zr": 0.0, "Ca": 0.0}, "lowest_empty_state_shares": {"O": 0.37, "Si": 0.01, "Hf": 0.35, "Zr": 0.26, "Ca": 0.0}, "threshold_shift_V": -1.029, "largest_force_left_eV_per_angstrom": 0.392, "dopants": {"Ca": {"effective_coordination_number": 4.09, "oxygen_bond_angstrom": 2.335, "share_of_its_oxygens_on_Si": 0.67, "share_of_its_oxygens_on_Hf": 0.22}, "Zr": {"effective_coordination_number": 5.65, "oxygen_bond_angstrom": 2.106, "share_of_its_oxygens_on_Si": 0.31, "share_of_its_oxygens_on_Hf": 0.66}}, "Si_O_Si_bridges": 42, "oxygens_on_one_Si": 12, "O_O_bonds": 0}, "HSE06_on_that_structure": {"vacuum_step_hafnia_less_silica_eV": -0.529, "slab_gap_eV": 5.172}, "structure_from_the_learned_potentials": {"cell_angstrom": [10.5, 10.5, 29.0], "elements": "O Si Si O O Si Si O O Si O O Si O O O O O Si O O O O O O O O O Si O O Si O O O Si Si O O O Si O O O Si O O Si O O Si Si Si O Si O O O O Si O O Si Si Si O Si Si O O O O Hf Hf O Hf Hf O O O Hf Hf O O O O O O O O O O Hf O O O Hf Hf Hf O O O O O O Hf O Hf O O O O O O O O O Hf Hf Hf O O O Hf O O O Hf O O Hf Hf Hf O O Hf O O Hf O O Hf O Hf O Zr O O O O Ca O Ca Zr O Zr O Zr O O O Zr Zr O O O", "tags": "1000101111101001001100001010101011101111000010000101110001101010001001101211121122121222121222211212211122211212112222212111111212112122221111221111111111111111111111", "positions_angstrom": [[10.216, 10.465, 10.21], [2.773, 7.508, 6.179], [5.548, 6.995, 6.984], [3.584, 1.217, 7.924], [2.335, 2.054, 10.023], [3.217, 6.475, 8.69], [10.248, 5.037, 10.736], [2.814, 2.997, 12.378], [3.299, 10.014, 9.994], [5.253, 10.419, 13.481], [8.21, 2.526, 9.29], [2.497, 7.604, 7.779], [3.853, 2.727, 13.591], [8.548, 8.969, 6.022], [0.393, 4.509, 6.758], [6.237, 5.602, 15.267], [6.854, 7.806, 7.496], [10.115, 5.268, 9.121], [3.526, 1.059, 9.511], [6.473, 0.217, 14.491], [9.142, 8.653, 8.592], [6.147, 5.694, 6.222], [2.276, 0.732, 5.792], [8.913, 0.657, 7.559], [1.221, 4.357, 10.88], [10.33, 0.14, 5.414], [0.085, 1.122, 12.716], [8.212, 4.478, 7.465], [10.059, 10.377, 11.889], [4.796, 1.503, 5.642], [9.058, 4.015, 11.244], [2.027, 4.667, 6.712], [3.21, 7.116, 10.178], [8.427, 10.056, 12.108], [4.92, 1.906, 9.921], [0.05, 9.358, 9.012], [5.205, 3.498, 9.609], [4.185, 1.145, 13.563], [5.8, 10.271, 11.96], [1.097, 8.437, 9.853], [6.69, 4.342, 6.922], [7.545, 0.778, 5.298], [4.416, 7.71, 6.027], [2.776, 3.269, 6.302], [7.216, 0.322, 11.398], [5.593, 3.934, 8.065], [2.401, 5.958, 5.744], [9.656, 5.201, 7.574], [9.346, 6.672, 6.963], [7.414, 1.92, 11.73], [8.824, 0.057, 6.027], [2.522, 3.427, 10.865], [7.188, 6.868, 14.924], [0.079, 8.936, 12.465], [1.202, 10.078, 6.119], [2.55, 5.073, 8.2], [4.798, 6.534, 8.344], [10.064, 6.271, 11.747], [3.893, 4.227, 10.291], [6.364, 1.635, 6.055], [6.465, 4.037, 10.56], [6.475, 1.238, 7.637], [7.844, 3.115, 10.748], [3.366, 1.736, 6.409], [7.773, 1.135, 8.621], [0.888, 9.844, 7.71], [2.556, 8.6, 10.547], [8.456, 7.984, 7.287], [6.737, 3.186, 5.81], [3.89, 6.145, 13.538], [7.305, 0.124, 9.789], [1.851, 8.677, 5.526], [0.957, 3.87, 19.41], [4.661, 2.274, 23.276], [4.068, 4.522, 17.321], [8.131, 9.251, 19.507], [2.939, 0.777, 18.658], [2.91, 1.126, 23.7], [2.512, 7.373, 19.63], [9.885, 4.005, 15.609], [2.908, 10.192, 22.173], [6.414, 10.19, 22.171], [4.066, 8.373, 17.781], [4.661, 3.527, 21.694], [8.125, 0.885, 19.166], [6.413, 8.818, 23.641], [9.911, 8.816, 23.652], [8.172, 8.779, 21.689], [6.171, 9.97, 19.928], [2.909, 6.378, 23.701], [0.225, 0.808, 16.293], [4.661, 0.803, 21.885], [9.908, 4.937, 22.177], [8.16, 6.055, 21.881], [6.412, 1.125, 23.699], [3.133, 9.906, 20.034], [10.032, 0.902, 18.248], [4.66, 7.525, 23.273], [4.492, 9.428, 16.198], [1.153, 8.779, 21.689], [8.163, 3.529, 21.692], [10.044, 10.103, 20.046], [6.884, 7.6, 19.349], [9.728, 2.94, 18.286], [1.16, 0.806, 21.884], [2.907, 4.938, 22.179], [4.659, 6.052, 21.886], [0.871, 8.462, 19.518], [6.601, 4.879, 20.068], [6.412, 3.567, 23.647], [2.847, 4.513, 19.852], [8.163, 0.806, 21.881], [6.543, 3.258, 17.932], [4.515, 9.088, 14.1], [1.16, 3.528, 21.697], [2.906, 8.818, 23.641], [6.411, 6.377, 23.7], [8.163, 2.273, 23.275], [6.411, 4.939, 22.176], [0.543, 9.281, 16.209], [4.662, 8.777, 21.689], [4.68, 6.229, 19.052], [5.124, 3.721, 13.597], [7.809, 10.003, 15.828], [0.714, 7.526, 17.375], [3.686, 0.571, 16.852], [9.519, 7.604, 19.623], [8.162, 7.525, 23.272], [9.022, 9.537, 17.579], [9.906, 3.565, 23.651], [8.225, 5.997, 19.494], [6.383, 1.252, 18.367], [1.157, 7.526, 23.274], [6.176, 10.167, 17.191], [9.908, 6.373, 23.702], [9.911, 10.187, 22.175], [9.91, 1.122, 23.702], [1.158, 6.054, 21.886], [4.794, 8.174, 19.652], [6.68, 8.217, 15.682], [8.776, 6.609, 15.267], [10.373, 5.884, 16.314], [2.91, 3.568, 23.652], [1.16, 2.272, 23.279], [1.206, 4.99, 17.717], [2.718, 7.7, 13.936], [2.657, 8.569, 12.145], [9.912, 4.949, 20.098], [7.411, 7.023, 13.286], [0.739, 6.928, 14.53], [5.704, 5.551, 12.395], [3.201, 6.562, 15.912], [0.714, 2.236, 14.536], [2.929, 6.264, 17.934], [1.34, 1.911, 19.029], [9.603, 7.482, 13.315], [3.006, 3.239, 14.891], [4.281, 4.932, 15.297], [1.235, 9.941, 18.138], [4.57, 1.968, 19.127], [2.362, 9.122, 15.433], [8.413, 3.438, 16.932], [4.905, 4.133, 19.195], [8.028, 1.466, 16.608], [9.42, 9.151, 14.931], [8.721, 5.457, 17.622]]}, "structure_after_r2SCAN": {"cell_angstrom": [10.5, 10.5, 29.0], "elements": "O Si Si O O Si Si O O Si O O Si O O O O O Si O O O O O O O O O Si O O Si O O O Si Si O O O Si O O O Si O O Si O O Si Si Si O Si O O O O Si O O Si Si Si O Si Si O O O O Hf Hf O Hf Hf O O O Hf Hf O O O O O O O O O O Hf O O O Hf Hf Hf O O O O O O Hf O Hf O O O O O O O O O Hf Hf Hf O O O Hf O O O Hf O O Hf Hf Hf O O Hf O O Hf O O Hf O Hf O Zr O O O O Ca O Ca Zr O Zr O Zr O O O Zr Zr O O O", "tags": "1000101111101001001100001010101011101111000010000101110001101010001001101211121122121222121222211212211122211212112222212111111212112122221111221111111111111111111111", "positions_angstrom": [[10.21, 10.53, 10.122], [2.773, 7.508, 6.179], [5.548, 6.995, 6.984], [3.584, 1.217, 7.924], [2.368, 1.954, 10.066], [3.217, 6.475, 8.69], [10.296, 5.023, 10.721], [2.841, 2.989, 12.393], [3.366, 9.957, 9.955], [5.318, 10.412, 13.443], [8.221, 2.534, 9.269], [2.497, 7.604, 7.779], [3.945, 2.684, 13.544], [8.548, 8.969, 6.022], [0.393, 4.509, 6.758], [6.468, 5.582, 14.987], [6.854, 7.806, 7.496], [10.115, 5.268, 9.121], [3.569, 1.009, 9.509], [6.43, 0.18, 14.592], [9.142, 8.653, 8.592], [6.147, 5.694, 6.222], [2.276, 0.732, 5.792], [8.913, 0.657, 7.559], [1.199, 4.228, 10.84], [10.33, 0.14, 5.414], [0.174, 1.229, 12.569], [8.212, 4.478, 7.465], [10.137, 10.463, 11.802], [4.796, 1.503, 5.642], [9.023, 4.1, 11.226], [2.027, 4.667, 6.712], [3.181, 7.081, 10.177], [8.518, 10.15, 12.128], [4.962, 1.869, 9.906], [0.05, 9.358, 9.012], [5.197, 3.47, 9.596], [4.203, 1.087, 13.498], [5.904, 10.311, 11.947], [1.113, 8.457, 9.841], [6.69, 4.342, 6.922], [7.545, 0.778, 5.298], [4.416, 7.71, 6.027], [2.776, 3.269, 6.302], [7.302, 0.369, 11.392], [5.593, 3.934, 8.065], [2.401, 5.958, 5.744], [9.656, 5.201, 7.574], [9.346, 6.672, 6.963], [7.473, 1.964, 11.715], [8.824, 0.057, 6.027], [2.529, 3.351, 10.867], [7.408, 6.885, 14.749], [0.192, 9.013, 12.263], [1.202, 10.078, 6.119], [2.55, 5.073, 8.2], [4.798, 6.534, 8.344], [10.252, 6.268, 11.71], [3.863, 4.157, 10.245], [6.364, 1.635, 6.055], [6.459, 4.032, 10.523], [6.475, 1.238, 7.637], [7.855, 3.154, 10.712], [3.366, 1.736, 6.409], [7.773, 1.135, 8.621], [0.888, 9.844, 7.71], [2.574, 8.583, 10.546], [8.456, 7.984, 7.287], [6.737, 3.186, 5.81], [4.121, 6.128, 13.414], [7.347, 0.125, 9.793], [1.851, 8.677, 5.526], [1.185, 3.927, 19.218], [4.904, 2.412, 23.035], [4.335, 4.554, 17.161], [8.332, 9.395, 19.148], [3.201, 0.814, 18.398], [3.153, 1.264, 23.459], [2.784, 7.51, 19.448], [10.114, 4.116, 15.453], [3.151, 10.33, 21.932], [6.657, 10.328, 21.93], [4.403, 8.374, 17.575], [4.904, 3.665, 21.453], [8.338, 0.982, 18.718], [6.656, 8.955, 23.4], [10.154, 8.954, 23.411], [8.415, 8.917, 21.448], [6.404, 10.159, 19.738], [3.152, 6.516, 23.46], [0.685, 0.857, 16.098], [4.904, 0.94, 21.644], [10.152, 5.074, 21.936], [8.404, 6.193, 21.64], [6.655, 1.263, 23.458], [3.404, 10.046, 19.812], [10.342, 0.989, 18.006], [4.904, 7.663, 23.032], [5.099, 9.344, 16.05], [1.396, 8.917, 21.448], [8.406, 3.667, 21.451], [10.263, 10.222, 19.777], [7.085, 7.714, 19.204], [9.977, 3.008, 18.095], [1.403, 0.944, 21.643], [3.15, 5.076, 21.938], [4.902, 6.19, 21.645], [1.089, 8.544, 19.303], [6.855, 4.959, 19.822], [6.655, 3.705, 23.406], [3.058, 4.655, 19.624], [8.406, 0.944, 21.64], [6.759, 3.168, 17.729], [4.738, 8.982, 13.963], [1.403, 3.666, 21.456], [3.15, 8.956, 23.4], [6.654, 6.515, 23.459], [8.406, 2.41, 23.034], [6.654, 5.077, 21.935], [0.873, 9.314, 16.026], [4.905, 8.915, 21.448], [4.913, 6.268, 18.881], [5.246, 3.63, 13.482], [8.171, 10.127, 15.643], [1.001, 7.58, 17.255], [4.596, 0.598, 16.935], [9.713, 7.743, 19.35], [8.405, 7.663, 23.031], [9.445, 9.628, 17.286], [10.15, 3.703, 23.41], [8.456, 6.115, 19.3], [6.382, 1.198, 18.215], [1.4, 7.664, 23.032], [6.821, 9.972, 17.179], [10.151, 6.511, 23.46], [10.154, 10.325, 21.934], [10.154, 1.26, 23.461], [1.401, 6.191, 21.644], [5.02, 8.178, 19.486], [6.874, 8.213, 15.501], [8.985, 6.688, 15.13], [10.571, 5.936, 16.199], [3.154, 3.705, 23.411], [1.403, 2.41, 23.038], [1.437, 5.034, 17.532], [2.966, 7.681, 13.909], [2.72, 8.576, 12.134], [10.161, 5.08, 19.86], [7.649, 7.09, 13.128], [0.946, 7.073, 14.466], [5.979, 5.529, 12.398], [3.37, 6.51, 15.765], [0.812, 2.345, 14.382], [3.147, 6.297, 17.81], [1.637, 1.996, 18.785], [9.81, 7.569, 13.218], [3.167, 3.235, 14.863], [4.476, 4.906, 15.164], [1.565, 9.99, 17.942], [4.692, 2.093, 19.046], [2.739, 9.165, 15.384], [8.615, 3.449, 16.767], [5.146, 4.17, 19.029], [8.537, 1.57, 16.034], [9.721, 9.232, 14.721], [8.909, 5.51, 17.441]]}, "run_times": ["melt and quench of 2 cells with the learned potential PET-MAD, 64 runs (166 atoms): 1,982 to 6,646 s each on 4 vCPUs (AMD EPYC, Intel Xeon).", "r²SCAN relaxation, 126 runs (166 atoms): 110 to 870 s each on 16 vCPUs (AMD EPYC, Intel Xeon).", "HSE06 single point, 4 runs (166 atoms): 451 to 991 s each on 16 vCPUs (AMD EPYC, Intel Xeon)."]}